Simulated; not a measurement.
{"defect": "Al in place of Ga", "place": "0.6 Å into the amorphous InGa₃Zn₂O₈ from interface 2, amorphous InGa₃Zn₂O₈ over amorphous HfO₂", "stack": "amorphous HfO₂ on amorphous InGa₃Zn₂O₈", "series": ["an impurity on one Ga site of amorphous InGa₃Zn₂O₈ (at atom Ga31) in a stack of amorphous HfO₂ on amorphous InGa₃Zn₂O₈, by its element"], "model": "The clean cell has 260 atoms and is 11.0 × 11.0 Å in the plane. It repeats 14 Å of amorphous InGa₃Zn₂O₈ and 12 Å of amorphous HfO₂, with no vacuum. The periodic stack has 14 Å of amorphous InGa₃Zn₂O₈ and 12 Å of amorphous HfO₂, with two abrupt interfaces and no hydrogen. Both glasses were melted and quenched together, with walls to keep their cations from mixing, on the learned potential NEP89, and then annealed on the learned potential PET-MAD, while a restraint kept the layers from polarising along the normal. This one was chosen from 8 that r²SCAN relaxed, by their energies, gaps, built-in fields and odd coordinations. It was quenched as InGaZnO₄, and Ga then replaced half of the In, evenly in depth and on the sites with fewer neighbours. r²SCAN aged it by keeping whichever of 601 local disturbances lowered it, and relaxed its atoms and its period at a fixed area. The glass rearranged on that replacement, with atoms moving by up to 2.3 Å, so a site may have other neighbours than in the InGaZnO₄ stack. It is one model of many possible local structures.", "method": "Plane-wave PAW DFT in our DFT code, with waves that fade out about a cutoff of 510 eV and end at 561, the one k-point (¼, ¼, ¼) and 0.01 eV of Gaussian smearing. The meta-GGA r²SCAN and the screened hybrid HSE06 each relaxed all the atoms, at a fixed lattice. The learned potential PET-MAD, which knows no charge, relaxed 52 starts near this site and proposed 18 forms. Rough neutral single points, and then the relaxed states' orbitals, suggested which charges could be stable with the Fermi level between about -0.2 and 4.5 eV on HSE06's scale below. No charge past ±4 was tried, nor past ±2 in a cell that differs from the clean one only by an O atom or an added H. r²SCAN relaxed the likeliest forms, and some that were built by rule, with the charge 0 or −1. In each charge that it held, it also relaxed any new form among the lowest two that another learned potential found from those forms and 32 or more distortions. That search had two rounds, whose starts and forms are counted together, repeats included. The second had more and other distortions, and handed up to twice as many forms to r²SCAN. HSE06 relaxed the lowest of them and further starts, with the charge 0 or −1. Each charge's lowest state was then solved again, in every functional, with a free spin and a search for lower electronic states. A charge counts only if it stays at the defect. Its periodic images are removed by this study's own solution of Komsa and Pasquarello's model, with a Gaussian charge and a fitted dipole between layers of calculated permittivity, lined up at the far atoms. As a check, HSE06 relaxed each state again in a cell of twice the area, without that search. A layer's band edges are calculated apart, in the same functional on a k-mesh, and lined up by the potential at its inner atoms. They are the bulk material's, and lack a thin layer's confinement, though a monolayer's are those of the lone sheet. A crystal's have r²SCAN's shift from spin–orbit coupling, which nothing else has, and a glass's lie in the tails of its bands. No energy has vibrations or temperature.", "known_errors": "Against 10 measured levels of dangling bonds at Si and SiC under SiO₂, HSE06 was 0.58 eV off on average (28% of the gap). That failed our check, as it did no better between like cases than predicting no change. On Si its +1/0 levels were on average 0.31 eV too low (28%), and its 0/−1 levels 0.13 eV too high (12%). On SiC those of a C adatom over a second-layer C, which may not be the measured centre, were 2.01 eV too high (62%). Against 46 measured levels of main-group defects in bulk crystals, placed in the middle of such stacks' channels, HSE06 gave a value for 43, and was 0.13 eV off on average (7% of the gap). That missed our marks, but beat predicting no change between like cases. Against 24 measured levels of transition metals placed likewise, HSE06 was 0.18 eV off on average (13% of the gap). That passed our check. Against 9 measured levels in insulators, which are less surely assigned, HSE06 gave a value for 7, and was 0.54 eV off on average (8% of the insulator's calculated gap), mostly too low. That missed our marks, but beat predicting no change between like cases. Against 36 measured valence offsets at insulators, HSE06 was 0.73 eV off on average (36% of their size), mostly too low. That missed our marks, but beat predicting no change between like cases. HSE06's isotropic hyperfine couplings were a median of 22% from 9 measured ones. That missed our marks, but beat predicting no change between like cases. A 4×4 k-mesh moved r²SCAN's formation energies of seven defects by up to 0.03 eV (about 1%) in a stack on Si that is 12 Å wide, and a Si vacancy's by 0.18 eV (about 5%) in one of 11 Å. The search for forms had one round unless the method says two, and it can miss a lower one, above all in a glass. After one round, a harder search put some charge over 0.1 eV lower in r²SCAN in 18 of 70 random defects, by 0.55 eV on average (19% of those formation energies) and up to 1.3. After two, a third round did so in 8 of 50 others, by 0.47 eV on average (23% of those formation energies) and up to 1.0. A state with fewer than two unpaired electrons had our DFT code's light search for lower electronic states, and its standard one lowered none of 180 such states. In 139 defects, VASP's r²SCAN levels on the same structures differed by 0.02 eV on average (0.8% of the first layer's HSE06 gap).", "notes": ["None of the other charges that were tried gave HSE06 a deep level in that range. This cell can't show a shallow level.", "In HSE06 the valence band of amorphous HfO₂ reaches into the gap of amorphous InGa₃Zn₂O₈, to 0.08 eV, so a level or a Fermi level under that lies in that band."], "conventions": "Edges, levels and orbitals count from each functional's own valence edge of amorphous InGa₃Zn₂O₈, where that layer comes nearest to the defect. A formation energy has the Fermi level there, and exchanges atoms with fcc Al and α-Ga. A solid element has its r²SCAN structure, a dense k-mesh, and no spin unless it's Cr, Mn, Fe, Co or Ni. A hybrid's energy for a metal is a doubtful zero, as the program often warned there of an unstable state, and its search lowered Co and Ni by 0.1 to 0.3 eV an atom. Atoms keep their numbers in the clean stack. The near atoms' places count from the defect's centre, with z across the layers. Each is at its periodic image nearest that, so a bond may cross the cell's edge. An IAO charge is an atom's charge in our DFT code's intrinsic atomic orbitals.", "the_site_in_the_clean_stack_in_HSE06": {"atoms": [{"atom": "Ga31", "bonds_angstrom": ["O 1.819", "O 1.852", "O 1.877", "O 1.899"], "bond_angles_degrees": [87.9, 105.3, 109.9, 112.6, 117.7, 122.5], "iao_charge": 1.08}]}, "band_edges_eV": {"HSE06": {"amorphous InGa₃Zn₂O₈": {"valence": 0.0, "conduction": 2.86}, "amorphous HfO₂": {"valence": 0.08, "conduction": 5.64}}, "HISS": {"amorphous InGa₃Zn₂O₈": {"valence": 0.0, "conduction": 3.81}, "amorphous HfO₂": {"valence": 0.15, "conduction": 6.51}}, "TASK": {"amorphous InGa₃Zn₂O₈": {"valence": 0.0, "conduction": 2.71}, "amorphous HfO₂": {"valence": -0.07, "conduction": 5.24}}, "r²SCAN": {"amorphous InGa₃Zn₂O₈": {"valence": 0.0, "conduction": 1.71}, "amorphous HfO₂": {"valence": -0.06, "conduction": 4.39}}}, "lowest held charges as the Fermi level rises through the gap of amorphous InGa₃Zn₂O₈": {"HSE06": ["0"], "HISS": ["0"], "TASK": ["0"], "r²SCAN": ["0"]}, "charge_states": [{"charge": "0", "formation_energy_eV": {"HSE06": -2.72, "HISS": -2.88, "r²SCAN": -2.79}, "in_HSE06": {"net_spin_moment_mu_B": 0, "atoms": [{"atom": "Al261", "bonds_angstrom": {"O207": 1.752, "O233": 1.761, "O75": 1.806, "O62": 1.825}, "bond_angles_degrees": [93.6, 104.6, 107.8, 111.1, 119.3, 120.5], "iao_charge": 1.26}], "new_bonds_angstrom": {"O62–Al261": 1.82, "O75–Al261": 1.81, "O207–Al261": 1.75, "O233–Al261": 1.76}, "largest_move_of_a_host_atom_angstrom": {"within 5 Å": 0.18, "beyond": 0.11}, "included_correction_for_periodic_images_eV": 0.0, "near_atoms_angstrom": {"Al261": [0.0, 0.0, 0.0], "O207": [0.15, 0.9, -1.5], "O233": [-1.2, -1.28, 0.16], "O75": [-0.74, 1.01, 1.3], "O62": [1.6, -0.83, 0.31], "O203": [-0.11, -1.47, 2.54], "O238": [2.5, 1.68, 0.07], "Ga35": [2.68, 0.46, 1.5], "Ga6": [-0.31, 0.34, 3.12], "O111": [-1.52, -1.12, -2.63], "Hf149": [2.08, 1.52, -1.97], "O61": [-1.19, 3.02, -0.22], "Ga10": [-1.31, -2.54, 1.64], "In32": [-3.03, 0.52, 1.22], "Ga27": [-0.41, 2.95, 1.52], "O192": [-3.2, 0.1, -1.03], "O234": [1.53, 0.85, 2.88]}}, "change of HSE06's formation energy in a cell of twice the area, eV": 0.0}], "charges_tried_and_not_held": {"HSE06": {"−1": "an electron lay in the stack's own empty states, wholly or in part"}, "r²SCAN": {"−1": "an electron lay in the stack's own empty states, wholly or in part"}}, "agreement_of_the_functionals": {"formation_energies_of_one_sign": "1 of 1"}, "run_times": ["r²SCAN relaxation in our DFT code (260 atoms): 227 s on 16 vCPUs (AMD EPYC).", "search of the defect's forms with the learned potential PET-MAD, 2 runs (260 atoms): 250 to 251 s each on 16 vCPUs (Intel Xeon).", "r²SCAN single point with a search for lower states in our DFT code (260 atoms): 201 s on 32 vCPUs (AMD EPYC).", "r²SCAN rough single points on the proposed forms in our DFT code, 3 runs (260 atoms): 54 to 213 s each on 16 vCPUs (AMD EPYC, Intel Xeon).", "r²SCAN relaxation in our DFT code, 7 runs (260 atoms): 14 to 26 s each on one H100.", "relaxations with a learned potential, and not DFT, 2 runs (260 atoms): 7 to 21 s each on one shared H100.", "r²SCAN single point with a search for lower states in our DFT code (260 atoms): 19 s on one H100.", "HSE06 relaxation in our DFT code (260 atoms): 405 s on 32 vCPUs (AMD EPYC).", "HSE06 single point with a search for lower states in our DFT code (260 atoms): 1,134 s on 32 vCPUs (AMD EPYC).", "HSE06 relaxation in our DFT code, 3 runs (260 to 520 atoms): 25 to 92 s each on one H100.", "HSE06 single point with a search for lower states in our DFT code (260 atoms): 70 s on one H100.", "HISS single point with a search for lower states in our DFT code (260 atoms): 85 s on one H100.", "HISS single point with a search for lower states in our DFT code (260 atoms): 1,857 s on 32 vCPUs (Intel Xeon).", "TASK single point with a search for lower states in our DFT code (260 atoms): 22 s on one H100.", "TASK single point with a search for lower states in our DFT code (260 atoms): 219 s on 32 vCPUs (AMD EPYC).", "HSE06 relaxation in our DFT code (520 atoms): 54 s on one H200."]}